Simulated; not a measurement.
{"reaction": "SiH2(SMe2) → SiH2 + Me2S", "what": "Loss of SMe2 from (dimethyl sulfide)dihydridosilicon as a neutral molecule, in the gas", "ligands": {"SMe2": "dimethyl sulfide"}, "about": "Each species is calculated as one uncharged molecule in vacuum, in its lowest form found, whatever its form in a real solid, liquid or vapour. Molecules are chosen to fill series, and some have never been made.", "series": ["Loss of SMe2 from MH2(SMe2) as a neutral molecule, in the gas", "Loss of L from SiH2L as a neutral molecule, in the gas"], "method": {"program": "The DFT code, in Gaussian basis sets, with all electrons and scalar relativity (X2C).", "structures": "Shapes, conformers and spins were searched with the learned potential OrbMol-v2. The lowest few of each spin were then relaxed in PBE0-D3(BJ), which also gave the harmonic vibrations. That used x2c-TZVPPall on C and H, and the energies' basis on other atoms.", "energies": "Single points on those structures, each with a search for lower electronic states, in x2c-TZVPPall (quadruple zeta from K on) with added diffuse functions, and with no counterpoise correction. Open shells are unrestricted, and so is a singlet where that lowers it. Each species has the spin that is lowest in ωB97M-V, which is the main method. ωB97M(2) is a double hybrid.", "CCSD(T)": "On restricted Hartree–Fock orbitals, in x2c-TZVPPall, plus MP2's change on going to x2c-QZVPPall with added diffuse functions. Hf to Hg instead have cc-pwCVTZ-PP and cc-pwCVQZ-PP, with core potentials. The valence is correlated, with any shells just under it, and the rest is frozen. It isn't extrapolated to a complete basis.", "thermal_terms": "An ideal gas at 1 bar, of rigid rotors with PBE0-D3(BJ)'s unscaled harmonic vibrations. The entropy of modes under about 100 cm⁻¹ is damped by Grimme's formula. Only one conformer counts, so entropies and free energies of floppy molecules are rough. All the methods share these terms, and the spin–orbit shift.", "charges_and_bond_orders": "Intrinsic charges and spin populations come from the DFT code's own form of intrinsic atomic orbitals, and bond orders are Wiberg–Mayer indices in similar orbitals.", "spin_orbit_coupling": "Only degenerate radicals' first-order lowering is counted, from their PBE0 orbitals, or for a free atom from the DFT code's built-in PBE atom."}, "check_against_measurements": "This reaction counts as unchecked, as the check had too few cases like it. On 25 measured binding enthalpies of neutral ligands (mostly CO on transition metals, and amines and ethers on group 13), ωB97M-V is off by a mean of 13 kJ/mol (12%), and misses the marks that were set beforehand.", "check_of_the_search": "Of 139 random reactions that were searched again, with 2.5 times the effort and other random starts, 0 of 263 species and 2 of 32 saddles came out over 4 kJ/mol lower. The largest fall in a barrier was 41 kJ/mol (13%). The reaction enthalpies moved by a mean of 0.1 kJ/mol (0.04%). That leaves out 1 whose repeat hadn't ended.", "products_less_reactants": {"enthalpy_at_298_K_kJ_per_mol": {"ωB97M-V": 110.1, "PBE0-D3(BJ)": 132.2, "r²SCAN-D4": 134.2, "ωB97M(2)": 111.2, "CCSD(T)": 106.7}, "agreement": "The 5 values agree on its sign. They span 28 kJ/mol, or 25% of ωB97M-V's.", "its_parts_kJ_per_mol": {"ωB97M-V electronic energy": 119.9, "spin–orbit shift": 0.0, "PBE0-D3(BJ) zero-point energy": -13.4, "heating to 298 K": 3.6}, "PBE0-D3(BJ)_entropy_at_298_K_J_per_mol_K": 142, "ωB97M-V_Gibbs_energy_at_1_bar_kJ_per_mol": {"298 K": 68, "500 K": 39, "700 K": 12}, "D3(BJ)_dispersion's_part_of_PBE0's_value_kJ_per_mol": 11.5}, "the_broken_bond_in_PBE0-D3(BJ)": {"ligand": "SMe2", "distances_Å": {"Si–S": 2.297}, "bond_order": 0.73, "relaxed_force_constant_N_per_m": 102, "ligand's_intrinsic_charge_e": 0.39, "ligand's_Bader_charge_e": 0.01, "electronic_energy_to_part_the_unrelaxed_fragments_kJ_per_mol": 143, "their_relaxation_afterwards_kJ_per_mol": {"the rest": -1, "the ligand": -1}}, "ceilings_on_the_rate": {"method": "A rough ceiling, as no path was searched: the equilibrium constant, times the rate at which the two products would rejoin if every collision of hard spheres 5 Å across did so, and at most kT/h. A barrier to rejoining, a change of spin or the need to line up makes the real rate lower, perhaps by powers of ten. It's the forward rate alone, in the high-pressure limit, so a small molecule at a reactor's pressure can be far slower, and a surface far faster. The rates aren't checked against measurements, and an error of 10 kJ/mol changes one 8-fold at 300 °C. The methods share their entropies, whose error can be tenfold too, and isn't in the spread.", "200 °C": {"log10_of_the_rate_per_s": {"ωB97M-V": 5.2, "PBE0-D3(BJ)": 2.7, "r²SCAN-D4": 2.5, "ωB97M(2)": 5.0, "CCSD(T)": 5.5}, "spread_across_methods_in_powers_of_ten": 3.0, "in_ωB97M-V": {"set_by": "the products' parting", "ΔH_kJ_per_mol": 109, "log10_of_the_prefactor_of_exp(−ΔH/RT)_per_s": 17.2}}, "300 °C": {"log10_of_the_rate_per_s": {"ωB97M-V": 7.2, "PBE0-D3(BJ)": 5.2, "r²SCAN-D4": 5.0, "ωB97M(2)": 7.1, "CCSD(T)": 7.5}, "spread_across_methods_in_powers_of_ten": 2.5, "in_ωB97M-V": {"set_by": "the products' parting", "ΔH_kJ_per_mol": 108, "log10_of_the_prefactor_of_exp(−ΔH/RT)_per_s": 17.0}}, "400 °C": {"log10_of_the_rate_per_s": {"ωB97M-V": 8.6, "PBE0-D3(BJ)": 6.9, "r²SCAN-D4": 6.8, "ωB97M(2)": 8.5, "CCSD(T)": 8.9}, "spread_across_methods_in_powers_of_ten": 2.1, "in_ωB97M-V": {"set_by": "the products' parting", "ΔH_kJ_per_mol": 106, "log10_of_the_prefactor_of_exp(−ΔH/RT)_per_s": 16.9}}}, "species": [{"species": "SiH2(SMe2)", "name": "(dimethyl sulfide)dihydridosilicon", "formula": "C2H8SSi", "spin": "singlet", "starts_relaxed": {"by the learned potential": 40, "by DFT, until clearly higher": 2}, "in_PBE0-D3(BJ)": {"bonds_to_the_centre": [{"ligand": "H", "count": 2, "distances_Å": {"Si–H": 1.53}, "bond_order": 0.95, "relaxed_force_constant_N_per_m": 224, "ligand's_intrinsic_charge_e": -0.15}, {"ligand": "SMe2", "count": 1, "distances_Å": {"Si–S": 2.297}, "bond_order": 0.73, "relaxed_force_constant_N_per_m": 102, "ligand's_intrinsic_charge_e": 0.39}], "angles_degrees": {"H–Si–H": [95], "H–Si–S": [86, 89]}, "centre's_charge_e": {"intrinsic": -0.1, "Bader": 1.35}, "dipole_moment_D": 4.7, "highest_filled_level_eV": -5.59, "orbital_gap_eV": 5.12, "zero_point_energy_kJ_per_mol": 242.6, "entropy_at_298_K_J_per_mol_K": 349, "strongest_harmonic_infrared_bands_[cm⁻¹,km/mol]": [[676, 28], [716, 35], [947, 57], [1988, 207], [2025, 199]], "atoms_Å": "Si 0.000 0.000 0.000; H 1.371 0.214 -0.644; H -0.784 0.315 -1.268; C 0.808 3.155 -0.815; S -0.094 2.250 0.449; C 1.064 2.399 1.811; H 0.899 4.204 -0.532; H 1.784 2.693 -0.958; H 0.228 3.065 -1.731; H 2.019 1.955 1.532; H 0.638 1.851 2.649; H 1.186 3.448 2.075"}}, {"species": "SiH2", "name": "silylene", "formula": "H2Si", "spin": "singlet", "spins_tried": ["singlet", "triplet"], "starts_relaxed": {"by the learned potential": 14, "by DFT, until clearly higher": 6}, "in_PBE0-D3(BJ)": {"bonds_to_the_centre": [{"ligand": "H", "count": 2, "distances_Å": {"Si–H": 1.525}, "bond_order": 0.98, "relaxed_force_constant_N_per_m": 239, "ligand's_intrinsic_charge_e": -0.12}], "angles_degrees": {"H–Si–H": [91]}, "centre's_charge_e": {"intrinsic": 0.23, "Bader": 1.36}, "dipole_moment_D": 0.16, "highest_filled_level_eV": -6.89, "orbital_gap_eV": 3.77, "zero_point_energy_kJ_per_mol": 30.5, "entropy_at_298_K_J_per_mol_K": 208, "strongest_harmonic_infrared_bands_[cm⁻¹,km/mol]": [[1009, 74], [2042, 479]], "atoms_Å": "Si 0.000 0.000 0.000; H -1.239 -0.856 0.246; H 0.580 -1.053 -0.939"}}, {"species": "Me2S", "name": "dimethyl sulfide", "formula": "C2H6S", "smiles": "CSC", "spin": "singlet"}], "run_times": ["search over shapes, conformers and spins, with the learned potential OrbMol-v2, 3 runs (3 to 12 atoms): 11 to 44 s each on 4 vCPUs (AMD EPYC).", "PBE0-D3(BJ) relaxations and vibrations, in the DFT code, 3 runs (3 to 12 atoms): 12 to 63 s each on 4 vCPUs (AMD EPYC, Intel Xeon).", "single points in four functionals, with PBE0's charges and bond orders, in the DFT code, 3 runs (3 to 12 atoms): 11 to 74 s each on 4 vCPUs (AMD EPYC).", "CCSD(T) in a triple-zeta basis, and MP2 in a quadruple-zeta one, in the DFT code (12 atoms): 28 s on 16 vCPUs (AMD EPYC).", "CCSD(T) in a triple-zeta basis, and MP2 in a quadruple-zeta one, in the DFT code (3 atoms): 5 s on 4 vCPUs (AMD EPYC).", "CCSD(T) in a triple-zeta basis, and MP2 in a quadruple-zeta one, in the DFT code (9 atoms): 10 s on 8 vCPUs (AMD EPYC).", "PBE0-D3(BJ) single points of the two unrelaxed fragments, in the DFT code (3 atoms): 11 s on 4 vCPUs (AMD EPYC)."]}